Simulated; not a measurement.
{"formula": "CaV2Ru3", "space_group": "P4/mmm", "property": "Mössbauer parameters", "of": {"nucleus": "99Ru"}, "method": {"name": "r²SCAN", "program": "dft", "known_error": "In our tests its isomer shifts missed 11 measured ones by 0.06 mm/s on average, of a range of 1.9."}, "notes": ["The parameters are for atoms at rest. Velocities are for the γ ray of 89.4 keV. The coupling is eQVzz, for the excited level's tabulated quadrupole moment Q of +231 mb (Stone, IAEA, INDC(NDS)-0833, 2021). A site's number counts its element's sites in the structure's order.", "The isomer shift is against Ru metal, from the density at the nucleus by a straight line that is fitted to the measured shifts of 11 sites. Four of those are complex ions, which we calculated in salts of our own choice. We haven't compared this nucleus's calculated couplings with measured ones."], "values": {"sites": {"Ru1": {"isomer_shift_mm_per_s": 0.01, "quadrupole_coupling_mm_per_s": -0.1, "Vzz_1e21_V_per_m2": -1.27, "asymmetry": 0, "Vzz_axis": "along c (towards a neighbouring Ru)"}, "Ru2": {"isomer_shift_mm_per_s": 0.04, "quadrupole_coupling_mm_per_s": 0.28, "Vzz_1e21_V_per_m2": 3.56, "asymmetry": 0, "Vzz_axis": "along c"}}, "mean_isomer_shift_mm_per_s": 0.03}, "structure": {"cell": {"a": 3.023, "c": 10.121}, "sites": [["Ca", "1a", 0, 0, 0], ["V", "2g", 0, 0, 0.3452], ["Ru", "1d", 0.5, 0.5, 0.5], ["Ru", "2h", 0.5, 0.5, 0.2189]], "relaxed_in": "r²SCAN", "starting_structure": "a guess, made by putting other elements into a known structure and scaling its cell"}, "ground_state": {"method": "r²SCAN", "program": "dft", "energy_above_hull_meV_per_atom": 71, "magnetic_order": "none"}, "notes_on_the_results": {"notes": ["By Löwdin's projections, Ru1's d orbitals hold 7.37 electrons, and dxy + dx²−y² − (dxz + dyz)/2 − dz² is −0.03, with z along the axis of Vzz; Ru2's d orbitals hold 7.41 electrons, and dxy + dx²−y² − (dxz + dyz)/2 − dz² is −0.09, with z along the axis of Vzz. These counts move charge from anions to cations, so they compare only between sites with like neighbours, and to about 0.03 electron. A positive imbalance makes Vzz more positive, but uneven p orbitals, which aren't counted, often outweigh it."]}, "run_times": {"this_property": ["r²SCAN single point with electric field gradients (6 atoms, 4,332 k-points): 12 s on 16 vCPUs (AMD EPYC).", "r²SCAN single point with electric field gradients (6 atoms, 1,936 k-points): 25 s on 4 vCPUs (AMD EPYC).", "r²SCAN single point (6 atoms, 972 k-points): 22 s on 4 vCPUs (AMD EPYC).", "Together these used 6.3 vCPU-minutes."]}}